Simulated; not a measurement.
{"material": "amorphous Si₀.₇Y₀.₃O₁.₈₅ on GaAs", "family": "amorphous insulators on silicon, germanium and other cubic channels", "design": {"channel": "GaAs", "host": "Si", "guest": "Y", "share": 0.3, "nitrogen": 0}, "what": "one cell of amorphous Si₀.₇Y₀.₃O₁.₈₅", "formula": "Y12O74Si28", "method": "Quenched from the melt with the learned potential PET-MAD, which also gave the vibrations, and relaxed with its cell in r²SCAN (our DFT code). The gap with vibrations is from one snapshot, so its difference from the gap at rest is noisy. A gap is at Γ. It passes over one filled level for every 20 anions, and up to as many empty ones that are spread over fewer than ten atoms. The optical permittivity is from r²SCAN in VASP.", "check_against_measurements": {"summary": "This method failed its check, against internal photoemission from one group on 12 channels and photoemission from seven groups on silicon. Between channels, a change in the insulator's conduction edge over the channel's valence edge was 0.68 eV off (root mean square), where 0.5 was allowed and predicting no change gives 0.70. A change of insulator was 0.69 eV off for electrons, against 0.64, and 0.87 for holes, against 0.92. Without silica, both were about twice as far off as predicting no change. Against internal photoemission, the conduction edges of insulators other than silica lay 0.5 eV too low on silicon, on average, and 0.5 eV too high on germanium. Barriers for holes were 0.7 eV too high on average, and Al₂O₃'s and HfO₂'s on silicon 0.9 to 2.3 eV too high. Nine of the alloy channels weren't compared, SiGe among them. The channel's gap, which the barrier for electrons subtracts, is unchecked, as are the density, the permittivity and the bonds.", "properties": {}}, "caveats": ["By our own rule, a cell is partly crystallised if its cations' strongest Bragg peak is over half a perfect crystal's. Glassy ones have 0.15 to 0.4 of it, and some lie between.", "The hybrid's gaps of these glasses can miss those of real films by about 2 eV either way. Silica's is 9.9 eV against a measured 8.9 (Afanas'ev and Stesmans, 2000)."], "quench_ps": 13.8, "partly_crystallised": false, "density_g_cm3": 3.176, "optical_permittivity_zz": 2.61, "gap_ev": {"r2scan": 5.134, "hse06": 6.239, "dielectric_dependent_pbe0": 8.321, "dielectric_dependent_pbe0_with_vibrations": 7.911}, "cations": {"Si": {"anions_around": 4.0, "median_bond_angstrom": 1.624}, "Y": {"anions_around": 6.5, "median_bond_angstrom": 2.333}}, "largest_force_left_ev_angstrom": 0.063, "structure_from_learned_potential": {"lattice_angstrom": [[11.66, 0.0, 0.0], [0.0, 11.66, 0.0], [0.0, 0.0, 11.66]], "sites_fractional": [["O", 0.2769, 0.4584, 0.5589], ["O", 0.4394, 0.1153, 0.4012], ["O", 0.8651, 0.7168, 0.5926], ["O", 0.8749, 0.2712, 0.9983], ["Si", 0.5941, 0.5296, 0.6837], ["Si", 0.6422, 0.7857, 0.4459], ["Si", 0.9902, 0.1469, 0.7046], ["Si", 0.0975, 0.2412, 0.4656], ["O", 0.1921, 0.4176, 0.0401], ["O", 0.8891, 0.5841, 0.3717], ["O", 0.56, 0.8324, 0.7864], ["Si", 0.6214, 0.1377, 0.9649], ["O", 0.3074, 0.831, 0.4392], ["O", 0.667, 0.257, 0.9106], ["O", 0.2076, 0.9586, 0.5997], ["Y", 0.9058, 0.4988, 0.539], ["Si", 0.7847, 0.2128, 0.5932], ["O", 0.0025, 0.0084, 0.6814], ["O", 0.7731, 0.649, 0.1803], ["Si", 0.0672, 0.4782, 0.0727], ["O", 0.0294, 0.1554, 0.1144], ["Si", 0.8549, 0.9074, 0.1282], ["O", 0.6391, 0.0304, 0.8889], ["Si", 0.5407, 0.2839, 0.68], ["O", 0.3825, 0.9173, 0.2306], ["O", 0.6, 0.3983, 0.7268], ["Si", 0.2937, 0.4611, 0.9535], ["O", 0.1986, 0.5562, 0.3555], ["O", 0.9996, 0.3828, 0.1482], ["O", 0.9269, 0.5801, 0.7474], ["O", 0.3772, 0.724, 0.8512], ["O", 0.1832, 0.8144, 0.2398], ["O", 0.7349, 0.888, 0.4404], ["Si", 0.1981, 0.9166, 0.4669], ["O", 0.4189, 0.4432, 0.3844], ["O", 0.551, 0.6038, 0.79], ["O", 0.0326, 0.4056, 0.7471], ["O", 0.8118, 0.4188, 0.851], ["O", 0.6717, 0.1245, 0.0948], ["Si", 0.612, 0.8764, 0.666], ["Y", 0.3614, 0.5316, 0.2372], ["Y", 0.733, 0.8744, 0.9103], ["O", 0.5487, 0.325, 0.1932], ["Y", 0.6033, 0.7229, 0.1585], ["O", 0.4181, 0.7021, 0.273], ["O", 0.0328, 0.1645, 0.3761], ["O", 0.0786, 0.7983, 0.6904], ["O", 0.7272, 0.5624, 0.6514], ["Y", 0.0566, 0.0177, 0.2588], ["O", 0.5344, 0.9722, 0.6104], ["Y", 0.1885, 0.306, 0.7412], ["Si", 0.1236, 0.9261, 0.7086], ["Y", 0.6128, 0.0557, 0.4724], ["O", 0.3336, 0.5813, 0.017], ["O", 0.835, 0.2419, 0.2132], ["O", 0.067, 0.2122, 0.603], ["O", 0.7239, 0.8639, 0.1118], ["Si", 0.4146, 0.4383, 0.5193], ["Si", 0.3061, 0.1436, 0.375], ["O", 0.9527, 0.8456, 0.2058], ["Y", 0.1219, 0.6287, 0.7416], ["Si", 0.4021, 0.8236, 0.3368], ["O", 0.4804, 0.1609, 0.996], ["Si", 0.7544, 0.1295, 0.2099], ["O", 0.6093, 0.7614, 0.579], ["O", 0.6717, 0.6707, 0.3737], ["O", 0.9996, 0.4983, 0.9509], ["Y", 0.1317, 0.0829, 0.962], ["O", 0.1977, 0.9948, 0.1148], ["O", 0.3122, 0.8054, 0.0489], ["O", 0.2505, 0.4684, 0.8219], ["Si", 0.7686, 0.5885, 0.3017], ["Si", 0.6281, 0.4349, 0.1753], ["O", 0.71, 0.4209, 0.0605], ["O", 0.8471, 0.0254, 0.2121], ["Si", 0.2658, 0.8817, 0.1546], ["O", 0.4016, 0.3716, 0.9609], ["O", 0.4477, 0.3158, 0.5805], ["O", 0.238, 0.227, 0.4669], ["O", 0.8951, 0.9388, 0.9995], ["Si", 0.5161, 0.7208, 0.8546], ["Si", 0.9403, 0.4642, 0.8317], ["Y", 0.0465, 0.6982, 0.2834], ["Si", 0.8133, 0.6631, 0.7082], ["Si", 0.1676, 0.4961, 0.4746], ["Si", 0.94, 0.2605, 0.1221], ["O", 0.0659, 0.8819, 0.4345], ["O", 0.6414, 0.2055, 0.6214], ["O", 0.8216, 0.336, 0.5462], ["O", 0.7448, 0.9117, 0.6919], ["Si", 0.763, 0.3446, 0.959], ["O", 0.7996, 0.0987, 0.5164], ["O", 0.7105, 0.4619, 0.2876], ["Si", 0.4042, 0.2415, 0.9088], ["O", 0.5738, 0.7391, 0.9776], ["O", 0.463, 0.2294, 0.7821], ["O", 0.8594, 0.1871, 0.7105], ["O", 0.5012, 0.532, 0.5791], ["O", 0.0789, 0.3824, 0.4603], ["Si", 0.2889, 0.7055, 0.9571], ["O", 0.3065, 0.1927, 0.2469], ["O", 0.0845, 0.5926, 0.1424], ["O", 0.6551, 0.1229, 0.303], ["O", 0.7732, 0.7185, 0.8224], ["Y", 0.8801, 0.9038, 0.5603], ["O", 0.1648, 0.6882, 0.9073], ["O", 0.2717, 0.2053, 0.8921], ["Y", 0.487, 0.1612, 0.2094], ["O", 0.5333, 0.8527, 0.3809], ["O", 0.0862, 0.575, 0.5547], ["O", 0.0601, 0.1841, 0.8163], ["O", 0.2237, 0.0259, 0.3797], ["O", 0.1701, 0.9627, 0.8301], ["O", 0.5406, 0.5425, 0.1602]]}, "structure_after_r2scan": {"lattice_angstrom": [[11.276, 0.139, -0.07], [0.139, 12.367, -0.058], [-0.07, -0.058, 11.389]], "sites_fractional": [["O", 0.2789, 0.4526, 0.5535], ["O", 0.4421, 0.1167, 0.3885], ["O", 0.894, 0.7251, 0.6361], ["O", 0.8789, 0.2751, 0.0048], ["Si", 0.5965, 0.5313, 0.6733], ["Si", 0.6511, 0.7907, 0.4422], ["Si", 0.9991, 0.1596, 0.7126], ["Si", 0.0986, 0.2424, 0.4631], ["O", 0.2234, 0.4175, 0.0649], ["O", 0.888, 0.5723, 0.3991], ["O", 0.5439, 0.8261, 0.7824], ["Si", 0.6295, 0.1428, 0.955], ["O", 0.3106, 0.8392, 0.44], ["O", 0.6753, 0.2556, 0.9015], ["O", 0.2276, 0.9775, 0.6018], ["Y", 0.9019, 0.4601, 0.5524], ["Si", 0.7835, 0.2001, 0.5915], ["O", 0.0144, 0.0302, 0.6857], ["O", 0.807, 0.6431, 0.1949], ["Si", 0.0828, 0.4544, 0.0832], ["O", 0.0365, 0.1496, 0.1137], ["Si", 0.8459, 0.8991, 0.1336], ["O", 0.6419, 0.034, 0.8876], ["Si", 0.5438, 0.2984, 0.66], ["O", 0.3665, 0.8997, 0.222], ["O", 0.6105, 0.4045, 0.7078], ["Si", 0.3062, 0.4654, 0.9596], ["O", 0.1732, 0.5627, 0.3662], ["O", 0.0208, 0.363, 0.1613], ["O", 0.9252, 0.5786, 0.7796], ["O", 0.3638, 0.7113, 0.8325], ["O", 0.1905, 0.7604, 0.2241], ["O", 0.7531, 0.8788, 0.4462], ["Si", 0.2058, 0.9299, 0.4699], ["O", 0.4024, 0.4677, 0.3628], ["O", 0.5502, 0.6028, 0.7813], ["O", 0.0001, 0.3927, 0.7314], ["O", 0.8049, 0.4259, 0.8654], ["O", 0.6764, 0.1353, 0.0911], ["Si", 0.607, 0.8715, 0.6662], ["Y", 0.3232, 0.5714, 0.233], ["Y", 0.715, 0.8705, 0.9132], ["O", 0.5444, 0.3328, 0.2113], ["Y", 0.6066, 0.7064, 0.1564], ["O", 0.4334, 0.7071, 0.2801], ["O", 0.0262, 0.1665, 0.379], ["O", 0.0827, 0.8408, 0.6846], ["O", 0.7358, 0.5669, 0.6464], ["Y", 0.0433, 0.0176, 0.2676], ["O", 0.5323, 0.9659, 0.6073], ["Y", 0.1833, 0.3218, 0.7495], ["Si", 0.1403, 0.9555, 0.7126], ["Y", 0.6109, 0.0456, 0.4684], ["O", 0.3248, 0.589, 0.0119], ["O", 0.8455, 0.2313, 0.221], ["O", 0.0774, 0.2181, 0.6063], ["O", 0.7116, 0.8541, 0.1274], ["Si", 0.416, 0.4476, 0.4983], ["Si", 0.3037, 0.1371, 0.3567], ["O", 0.9482, 0.8459, 0.217], ["Y", 0.0834, 0.6746, 0.7187], ["Si", 0.4063, 0.8258, 0.334], ["O", 0.4871, 0.1771, 0.9835], ["Si", 0.7603, 0.1293, 0.2096], ["O", 0.6129, 0.7643, 0.5755], ["O", 0.6742, 0.679, 0.3689], ["O", 0.0213, 0.4571, 0.9536], ["Y", 0.1672, 0.0972, 0.9792], ["O", 0.1672, 0.9624, 0.1215], ["O", 0.299, 0.8014, 0.0283], ["O", 0.2468, 0.464, 0.8317], ["Si", 0.7727, 0.5862, 0.3152], ["Si", 0.6148, 0.4388, 0.183], ["O", 0.7012, 0.4108, 0.0697], ["O", 0.8442, 0.0211, 0.2053], ["Si", 0.2479, 0.8552, 0.1481], ["O", 0.4258, 0.3871, 0.9567], ["O", 0.4659, 0.3299, 0.5449], ["O", 0.2413, 0.2267, 0.4451], ["O", 0.8795, 0.917, 0.9993], ["Si", 0.5075, 0.7145, 0.8456], ["Si", 0.9391, 0.4578, 0.8386], ["Y", 0.0173, 0.6827, 0.2659], ["Si", 0.8143, 0.6584, 0.7251], ["Si", 0.1584, 0.4908, 0.4803], ["Si", 0.9502, 0.254, 0.1275], ["O", 0.0684, 0.9027, 0.4405], ["O", 0.6376, 0.2032, 0.6201], ["O", 0.8177, 0.3107, 0.5304], ["O", 0.7414, 0.9028, 0.7052], ["Si", 0.7612, 0.3435, 0.9647], ["O", 0.7988, 0.0838, 0.5272], ["O", 0.7027, 0.4745, 0.2945], ["Si", 0.4152, 0.2654, 0.9012], ["O", 0.5585, 0.7336, 0.9761], ["O", 0.454, 0.26, 0.7629], ["O", 0.8611, 0.1916, 0.714], ["O", 0.5036, 0.5359, 0.5634], ["O", 0.0768, 0.3775, 0.4606], ["Si", 0.2738, 0.7007, 0.9415], ["O", 0.301, 0.1676, 0.2195], ["O", 0.0854, 0.5693, 0.144], ["O", 0.6596, 0.1244, 0.3046], ["O", 0.754, 0.7131, 0.8329], ["Y", 0.8927, 0.9056, 0.5831], ["O", 0.1432, 0.6872, 0.8943], ["O", 0.2787, 0.2314, 0.8998], ["Y", 0.4944, 0.177, 0.2028], ["O", 0.541, 0.8621, 0.3764], ["O", 0.0766, 0.5536, 0.5753], ["O", 0.0699, 0.1921, 0.8293], ["O", 0.2264, 0.0268, 0.3742], ["O", 0.1915, 0.9845, 0.8379], ["O", 0.5303, 0.5426, 0.1541]]}, "run_times": ["r²SCAN and HSE06 on the channel's crystal in our DFT code (8 atoms): 46 s on 16 vCPUs (Intel Xeon).", "melt, quench and vibrations of the glass with PET-MAD, 6 runs (114 atoms): 1,018 to 1,078 s each on 4 vCPUs (Intel Xeon).", "r²SCAN relaxation of the glass in our DFT code, 6 runs (114 atoms): 362 to 572 s each on 16 vCPUs (AMD EPYC, Intel Xeon).", "levels of the glass in our DFT code, once with HSE06 and twice with dielectric-dependent PBE0, 6 runs (114 atoms): 192 to 746 s each on 16 vCPUs (AMD EPYC, Intel Xeon).", "melt and quench of the insulator on the channel with PET-MAD, 10 runs (234 atoms): 440 to 1,219 s each on 16 vCPUs (AMD EPYC, Intel Xeon).", "r²SCAN relaxation of the stack in our DFT code, 10 runs (234 atoms): 242 to 496 s each on 16 vCPUs (AMD EPYC, Intel Xeon)."]}